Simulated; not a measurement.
{"formula": "Ca3Ir3Zn", "space_group": "Cmcm", "property": "Mössbauer parameters", "of": {"nucleus": "193Ir"}, "method": {"name": "r²SCAN", "program": "dft", "known_error": "These runs use's own PAW data, which differ from the ground state's."}, "notes": ["Spin–orbit coupling is left out, which can move the gradients at and beside Ir. In our tests it moved some heavy elements' by next to nothing, and Bi's in Bi₂Se₃ by over half."], "values": {"sites": {"Ir1": {"isomer_shift_mm_per_s": 2.53, "quadrupole_splitting_mm_per_s": -2.95, "Vzz_1e21_V_per_m2": -18.3, "asymmetry": 0.54, "Vzz_axis": "along b"}, "Ir2": {"isomer_shift_mm_per_s": 1.63, "quadrupole_splitting_mm_per_s": -3.8, "Vzz_1e21_V_per_m2": -22.9, "asymmetry": 0.7, "Vzz_axis": "towards a neighbouring Ir"}}, "mean_isomer_shift_mm_per_s": 1.93}, "structure": {"cell": {"a": 4.354, "b": 10.401, "c": 13.251}, "sites": [["Ca", "4c", 0, 0.0132, 0.25], ["Ca", "8f", 0, 0.2763, 0.6069], ["Ir", "4c", 0, 0.321, 0.25], ["Ir", "8f", 0, 0.4343, 0.0868], ["Zn", "4a", 0, 0, 0]], "relaxed_in": "r²SCAN", "starting_structure": "a calculated one from the Alexandria database"}, "ground_state": {"method": "r²SCAN", "program": "dft", "energy_above_hull_meV_per_atom": 22, "magnetic_order": "none"}, "notes_on_the_results": {"notes": ["The parameters are for atoms at rest. Velocities are for the γ ray of 73 keV. The splitting has the sign of eQVzz, for the ground level's tabulated quadrupole moment Q of +751 mb (Stone, IAEA, INDC(NDS)-0833, 2021). A site's number counts its element's sites in the structure's order.", "By Löwdin's projections in the DFT code, Ir1's d orbitals hold 8.14 electrons, and dxy + dx²−y² − (dxz + dyz)/2 − dz² is −0.23, with z along the axis of Vzz; Ir2's d orbitals hold 8.23 electrons, and dxy + dx²−y² − (dxz + dyz)/2 − dz² is +0.42, with z along the axis of Vzz. These counts move charge from anions to cations, so they compare only between sites with like neighbours, and to about 0.03 electron. A positive imbalance makes Vzz more positive, but uneven p orbitals, which aren't counted, often outweigh it.", "The isomer shift is against Ir metal, from the density at the nucleus by a straight line that is fitted to the measured shifts of 7 sites. So few sites make the known error itself unsure, and five of them are complex ions, which we calculated in salts of our own choice."]}, "run_times": {"this_property": ["r²SCAN single point with electric field gradients (14 atoms, 648 k-points): 80 s on 4 vCPUs (Intel Xeon).", "r²SCAN single point with electric field gradients on a coarser k-mesh as a check (14 atoms, 324 k-points): 92 s on 4 vCPUs (Intel Xeon).", "r²SCAN single point (14 atoms, 324 k-points): 18 s on 16 vCPUs (AMD EPYC).", "Together these used 16 vCPU-minutes."]}}